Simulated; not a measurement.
{"formula": "TaAsTe", "space_group": "Immm", "property": "relaxed structure and formation energy", "method": {"name": "r²SCAN", "program": "dft", "known_error": "On compounds other than oxides and halides in our tests, it missed measured formation enthalpies by 0.06 eV per atom and volumes by 1.6% on average. Its competing phases and elements may have used any of our builds. Put on one zero, their energies agreed within 0.13 meV per atom in nine of ten, but about one magnetic run in fifty ended in another state."}, "notes": ["A learned potential took the relaxation's first steps, and DFT finished it. No distortion of lower symmetry was looked for, except any that an order of spins or orbitals brings, so the crystal may be unstable against one.", "The values with spin–orbit coupling rest on a further run, with no atom moved. All the others leave it out.", "The hull is built from a list of measured and predicted phases of these elements, in the same method. Most of those were relaxed by a learned potential and then loosely by DFT, which in a few left the potential's cell as it was.", "In our tests the cohesive energies of 22 transition metals missed by 0.4 eV per atom on average, and a compound carries its elements' errors in proportion.", "The states at the Fermi level are averaged over about 0.1 eV.", "Our list of phases has no other structure of this formula, so none was compared."], "structure": {"cell": {"a": 3.661, "b": 5.388, "c": 12.9}, "sites": [["Ta", "4i", 0, 0, 0.387], ["As", "4g", 0, 0.2514, 0], ["Te", "4j", 0.5, 0, 0.2106]], "relaxed_in": "r²SCAN", "before_relaxation": {"source": "a calculated one from the Alexandria database", "space_group": "Immm", "cell": {"a": 3.614, "b": 5.473, "c": 12.984}, "sites": [["Ta", "4i", 0, 0, 0.3864], ["As", "4g", 0, 0.249, 0], ["Te", "4j", 0.5, 0, 0.2095]]}}, "values": {"formation_energy_eV_per_atom": -0.38, "energy_above_hull_meV_per_atom": 101, "cohesive_energy_eV_per_atom": 4.75, "band_gap_eV": 0.0, "states_at_fermi_level_per_eV_per_atom": 0.46, "unenhanced_sommerfeld_coefficient_mJ_per_K2_per_mol_of_atoms": 1.07, "density_g_per_cm3": 10.01, "volume_Å3_per_atom": 21.2, "magnetic_order": "none", "formation_energy_with_spin_orbit_eV_per_atom": -0.374, "band_gap_with_spin_orbit_eV": 0.0, "states_at_fermi_level_with_spin_orbit_per_eV_per_atom": 0.47, "dimensions_of_bonding": 3, "is_polar": false, "nearest_neighbours_Å": {"As–As": 2.68, "Ta–As": 2.7, "Ta–Te": 2.92}, "neighbours": {"Ta": "4 As at 2.70 Å, 1 Ta at 2.92 Å and 4 Te (2 at 2.92 and 2 at 2.97 Å)", "As": "2 As at 2.68 and 2.71 Å and 4 Ta at 2.70 Å", "Te": "4 Ta (2 at 2.92 and 2 at 2.97 Å) and 4 Te at 3.41 Å"}, "lowest_mixture_of_other_formulas": [{"formula": "TaAs2", "space_group": "C2/m", "share_of_atoms": 0.5, "formation_energy_eV_per_atom": -0.537, "structure_is_from": "the Materials Project"}, {"formula": "TaTe2", "space_group": "C2/m", "share_of_atoms": 0.5, "formation_energy_eV_per_atom": -0.425, "structure_is_from": "the Materials Project"}], "energy_above_that_mixture_meV_per_atom": 101}, "notes_on_the_results": {"notes": ["Through its 4 As and 4 Te, Ta shares faces with 3 Ta, edges with 6 Ta, and corners with 2 Ta.", "The formation energy is relative to bcc Ta, black As (not its usual form) and trigonal Te.", "No lower state came from starting with parallel or opposed spins."]}, "run_times": {"relaxation_and_ground_state": ["The learned potential PET-MAD, first guess at the structure, which DFT may not use (6 atoms): 19 s on 4 vCPUs (AMD EPYC).", "r²SCAN single point, 10 runs: from 9 s (6 atoms, 80 k-points, spin-polarised) to 33 s (12 atoms, 160 k-points, spin-polarised, light settings) on 4 vCPUs (Intel Xeon), summing to 3.5 min.", "r²SCAN single point, 3 runs (12 atoms, spin-polarised, light settings): from 15 s to 24 s (both of those: 216 k-points) on 16 vCPUs (Intel Xeon), summing to 54 s.", "r²SCAN relaxation, 2 runs (6 atoms): 11 s (432 k-points, 7 steps) and 23 s (800 k-points, 5 steps) on 16 vCPUs (Intel Xeon).", "r²SCAN single point with band energies (6 atoms, 432 k-points, bands at 307 k-points): 10 s on 16 vCPUs (Intel Xeon).", "r²SCAN single point with density of states (6 atoms, 243 k-points, 1,944-point k-mesh for the density of states): 7 s on 16 vCPUs (Intel Xeon).", "r²SCAN+SOC single point with density of states (6 atoms, 243 k-points, 1,944-point k-mesh for the density of states): 34 s on 16 vCPUs (Intel Xeon).", "Together these used 52 vCPU-minutes."]}}